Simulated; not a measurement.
{"formula": "BaDy2CoO5", "space_group": "Immm", "property": "relaxed structure and formation energy", "method": {"name": "r²SCAN+U (U = 2.3 eV on Co)", "program": "our DFT code", "known_error": "On oxides and halides with a U in our tests, it missed measured formation enthalpies by 0.03 eV per atom and volumes by 1% on average. Its competing phases and elements may have used any of our builds. Put on one zero, their energies agreed within 0.13 meV per atom in nine of ten, but about one magnetic run in fifty ended in another state."}, "notes": ["A learned potential took the relaxation's first steps, and DFT finished it. No distortion of lower symmetry was looked for, except any that an order of spins or orbitals brings, so the crystal may be unstable against one.", "The hull is built from a list of measured and predicted phases of these elements, in the same method. Most of those were relaxed by a learned potential and then loosely by DFT, which in a few left the potential's cell as it was.", "The energies of the metals with a U, and of O₂, F₂ and Cl₂, each have a shift that is fitted to measured formation enthalpies.", "A label such as O1 counts that element's sites, in the structure's order.", "The formation energy is relative to bcc Ba, hcp Dy (taken without spin, though weak 5d moments would lower that metal by about 20 meV per atom in r²SCAN with 4f frozen), Co's fitted energy and O₂'s fitted energy.", "A real form can lie above another if it is made at high pressure or temperature. DFT can also misrank two forms, as r²SCAN puts rutile above anatase, and hcp Co above bcc.", "Dy is calculated as trivalent, with its 4f electrons held in the core, so their moment and levels are left out. Its PAW file is pslibrary's, regenerated with an added f projector that was set by agreement with VASP.", "Holding 4f in the core leaves false steps in formation energy from one lanthanide to the next. In our tests against measurement, and relative to La₂O₃, the sesquioxides in plain r²SCAN are bound too weakly by 0.4 eV for each Pr, 0.25 for Nd and 0.1 for Sm, and too strongly by up to 0.1 for Tb to Er and 0.2 for Tm. Gd's and Lu's, with 4f in the valence, are 0.15 and 0.2 too weak on that scale. The steps are smaller in alloys. The energy above the hull mostly cancels these steps. A frozen 4f shell overstates the lanthanides' contraction. In our r²SCAN tests against measured cells, insulators' volumes were typically 2% too large with Pr or Nd and 1 to 2% too small with Dy to Tm, against 0.5% too large with Y, La or Lu.", "Its gap is called direct or indirect in the zone of the magnetic cell, which is twice as large as the crystal's primitive cell and folds its bands.", "In our tests on oxides, the gap in r²SCAN with a U missed measured ones by 0.5 eV on average, and was about as often too wide as too narrow.", "r²SCAN+U can choose the wrong magnetic order, or give one to a crystal that really has none."], "caution": "Some of these results are doubtful; see the notes after them.", "structure": {"cell": {"a": 3.747, "b": 5.772, "c": 11.476}, "sites": [["Ba", "2a", 0, 0, 0], ["Dy", "4j", 0.5, 0, 0.2965], ["Co", "2c", 0.5, 0.5, 0], ["O", "2d", 0.5, 0, 0.5], ["O", "8l", 0, 0.241, 0.3491]], "relaxed_in": "r²SCAN+U (U = 2.3 eV on Co)", "before_relaxation": {"source": "a measured one from the Crystallography Open Database", "space_group": "Immm", "cell": {"a": 3.755, "b": 5.798, "c": 11.514}, "sites": [["Ba", "2a", 0, 0, 0], ["Dy", "4j", 0.5, 0, 0.2964], ["Co", "2c", 0.5, 0.5, 0], ["O", "2d", 0.5, 0, 0.5], ["O", "8l", 0, 0.242, 0.351]]}}, "values": {"formation_energy_eV_per_atom": -3.169, "energy_above_hull_meV_per_atom": 12, "band_gap_eV": 2.38, "gap_is_direct": true, "least_direct_gap_eV": 2.38, "density_g_per_cm3": 8.05, "volume_Å3_per_atom": 13.79, "magnetic_order_without_4f_moments": "antiferromagnetic", "kind_of_order_is_decided_in_this_method": true, "net_moment_without_4f_moments_μB_per_formula_unit": 0.0, "dimensions_of_bonding": 3, "is_polar": false, "nearest_neighbours_Å": {"Co–O": 1.87, "Dy–O": 2.24, "Ba–O": 2.89}, "neighbours": {"Ba": "10 O (2 at 2.89 and 8 at 2.96 Å)", "Dy": "7 O (2 at 2.24, 1 at 2.34 and 4 at 2.41 Å)", "Co": "6 O (2 at 1.87 and 4 at 2.22 Å, the nearest two 180° apart) [CoO₆ octahedron, uneven bonds, angles 78 to 102°]", "O1": "2 Co at 1.87 Å (180° apart), 2 Dy at 2.34 Å and 2 Ba at 2.89 Å", "O2": "1 Co at 2.22 Å, 3 Dy (1 at 2.24 and 2 at 2.41 Å) and 2 Ba at 2.96 Å"}, "shortest_distances_of_other_pairs_Å": {"Dy–Co": 2.99, "Ba–Co": 3.44, "Dy–Dy": 3.6, "Ba–Dy": 3.71, "Ba–Ba": 3.75, "Co–Co": 3.75}, "lowest_mixture_of_other_formulas": [{"formula": "Dy2O3", "space_group": "Ia-3", "share_of_atoms": 0.556, "formation_energy_eV_per_atom": -4.0, "structure_is_from": "the Materials Project"}, {"formula": "BaCoO2", "space_group": "P3_121", "share_of_atoms": 0.444, "formation_energy_eV_per_atom": -2.089, "structure_is_from": "the Materials Project"}], "energy_above_that_mixture_meV_per_atom": -18}, "measured": ["Measured at an unlisted temperature: a = 3.755 Å, b = 5.798 Å and c = 11.514 Å (Mevs and Müller-Buschbaum, Zeitschrift für anorganische und allgemeine Chemie, 1989; COD 2002135). The relaxed volume is 1.0% smaller. In the measured cell, the relaxed fractional coordinates put every atom within 0.03 Å of its measured place.", "Measured: volume 13.93 Å³/atom (diffraction)."], "notes_on_the_results": {"notes": ["Through its 10 O, Ba shares faces with 2 Ba, 4 Dy and 4 Co, edges with 4 Dy, and corners with 2 Ba and 8 Dy. Through its 7 O, Dy shares faces with 2 Ba and 2 Co, edges with 2 Ba and 6 Dy, and corners with 4 Ba, 1 Dy and 2 Co. Through its 6 O, Co shares faces with 4 Ba and 4 Dy, and corners with 4 Dy and 2 Co (Co–O–Co 180°).", "The crystal lies 12 meV per atom above another structure of this formula, one from the Materials Project in space group Pnma. That structure has a formation energy of −3.180 eV per atom and 13.8 Å³ per atom, and is listed with 36 atoms in its primitive cell. On its own mesh of k-points, that structure's gap is 2.7 eV in r²SCAN+U (a full calculation may find another magnetic order, and a gap that differs by about 1 eV). The Materials Project or the COD lists a sample in that space group.", "The relaxed crystal is itself among the listed phases, one from the Materials Project, and the Materials Project or the COD lists a sample in its space group.", "Occupations of the d shells' natural orbitals, out of 1 for each spin, with U = 2.3 eV on Co: Co, majority 1.00 × 2, 0.99 × 2, 0.98 and minority 0.98 × 2, 0.19, 0.11, 0.08.", "The electrons with a U may settle in several states, and this is the lowest that a search found in this cell."]}, "run_times": {"relaxation_and_ground_state": ["Our DFT code, r²SCAN+U single point, 13 runs (spin-polarised): from 6 s (9 atoms, 64 k-points) to 37 s (18 atoms, 180 k-points) on 4 vCPUs, summing to 3.4 min.", "Our DFT code, r²SCAN+U search for the lowest filling of the orbitals, 2 runs (spin-polarised, light settings): 6 s (18 atoms, 15 k-points) and 13 s (9 atoms, 32 k-points) on 4 vCPUs.", "Our DFT code, r²SCAN+U relaxation (9 atoms, 64 k-points, spin-polarised, 5 steps): 28 s on 4 vCPUs (Intel Xeon Platinum 8375C).", "Our DFT code, r²SCAN+U relaxation (18 atoms, 180 k-points, spin-polarised, 5 steps): 5 s on one H100 GPU.", "Our DFT code, r²SCAN+U single point, 2 runs (light settings): 5 s (9 atoms, 64 k-points) and 16 s (18 atoms, 32 k-points, spin-polarised) on 4 vCPUs (AMD EPYC).", "Our DFT code, r²SCAN+U single point with band energies, 3 runs (18 atoms, 180 k-points, spin-polarised): from 43 s (bands at 37 k-points) to 97 s (bands at 106 k-points) on 4 vCPUs, summing to 3.4 min.", "Together these used 31 vCPU-minutes and 5 s of an H100."]}}